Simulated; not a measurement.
{"formula": "Nd3InS6", "space_group": "Pnnm", "property": "band gap", "method": {"name": "HSE06, without phonons or spin–orbit coupling", "program": "our DFT code", "known_error": "In our tests on six semiconductors with 4f electrons in the core, HSE06's gap was narrower than the measured one, mostly an edge of absorption, by 0.35 eV on average and by up to 0.6."}, "notes": ["HSE06's band edges were sought on its k-mesh, at points where the ground state's bands lie at or near their edges, and where its own levels pointed to a narrower gap. So a place that symmetry doesn't fix is usually taken from those bands, and is only rough.", "Real 4f levels can lie within the gap, and absorb light below it.", "The gap with spin–orbit coupling isn't calculated, since our PAW files with 4f electrons in the core are only scalar-relativistic.", "Spin–orbit coupling, which is left out, may narrow this gap.", "Coordinates of k are in the reciprocal axes of the conventional cell.", "The remaining notes are on the crystal's structure and ground state.", "Nd is calculated as trivalent, with its 4f electrons held in the core, so their moment and levels are left out. Its PAW file is pslibrary's, regenerated with an added f projector that was set by agreement with VASP."], "caution": "The crystal's structure or ground state is in some doubt; see the notes after the results.", "values": {"band_gap_eV": 1.73, "gap_type": "indirect, but nearly direct", "valence_top_at": "near k = (0, 0, 0.11)", "conduction_bottom_at": "Γ", "least_direct_gap_eV": 1.75, "least_direct_gap_at": "Γ", "band_gap_with_spin_orbit_eV": null}, "structure": {"cell": {"a": 13.866, "b": 16.783, "c": 3.971}, "sites": [["Nd", "4g", 0.2476, 0.1055, 0], ["Nd", "4g", 0.3116, 0.8539, 0], ["Nd", "4g", 0.4591, 0.2777, 0], ["In", "2a", 0, 0, 0], ["In", "2c", 0, 0.5, 0], ["S", "4g", 0.1107, 0.2522, 0], ["S", "4g", 0.1125, 0.8869, 0], ["S", "4g", 0.182, 0.7138, 0], ["S", "4g", 0.1878, 0.4806, 0], ["S", "4g", 0.4065, 0.5823, 0], ["S", "4g", 0.4791, 0.1025, 0]], "relaxed_in": "r²SCAN", "starting_structure": "a calculated one from the Materials Project"}, "ground_state": {"method": "r²SCAN", "program": "our DFT code", "energy_above_hull_meV_per_atom": 0, "band_gap_eV": 1.27, "magnetic_order_without_4f_moments": "none"}, "notes_on_the_results": {"notes": ["At their nearest, the two edges' k-points lie 0.18 Å⁻¹ apart.", "The remaining notes are on the crystal's structure and ground state.", "The crystal's relaxation moved far from the starting structure.", "The crystal's relaxation began in space group P2_12_12 with 40 atoms in the primitive cell, and ended within 0.03 Å of the higher symmetry of space group Pnnm."]}, "run_times": {"this_property": ["Our DFT code, HSE06 single point with band energies (40 atoms, 6 k-points, bands at 2 k-points): 5.4 min on 32 vCPUs (AMD EPYC)."]}}